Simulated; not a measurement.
{"formula": "LiAgCl4", "space_group": "C2/c", "property": "effective masses", "method": {"name": "r²SCAN+rVV10 without spin–orbit coupling or phonons, as the bare bands' conductivity masses, averaged over each edge's carriers at 300 K", "program": "The DFT code and BoltzTraP2 26.3.1", "known_error": "We have no test on the edges of a gap that may lie between d levels, whose masses depend strongly on the functional."}, "notes": ["The layers lie in the bc plane.", "A carrier's mass is the harmonic mean over directions.", "The distance to the next band is the least at one k-point, among the states within 0.1 eV of the edge.", "Coordinates of k are in the reciprocal axes of the conventional cell."], "caution": "Some of these results are doubtful; see the notes after them.", "structure": {"cell": {"a": 12.552, "b": 3.787, "c": 12.467, "beta": 117}, "sites": [["Li", "4e", 0, 0.4486, 0.25], ["Ag", "4a", 0, 0, 0], ["Cl", "8f", 0.1148, 0.0371, 0.8975], ["Cl", "8f", 0.1348, 0.3645, 0.1519]], "relaxed_in": "r²SCAN+rVV10", "starting_structure": "a calculated one, made by putting other elements into a structure from the Materials Project or the Crystallography Open Database and relaxing it with the learned potential PET-OMat"}, "values": {"electron_mass_mₑ": 1.4, "electron_masses_by_direction_mₑ": {"along [10−1]": 0.95, "along [101]": 1.1, "along b": 4.2}, "electron_mass_within_layers_mₑ": 1.6, "electron_density_of_states_mass_mₑ": 1.9, "effective_density_of_conduction_states_at_300_K_per_cm3": 6.4e+19, "conduction_bottom_at": "zone-boundary point k = (1, 0, 0)", "distance_to_the_next_conduction_band_eV": 0.32, "hole_mass_mₑ": 1.9, "hole_masses_by_direction_mₑ": {"along b": 0.95, "at 7° from the normal to the ab plane": 2.8, "at 7° from a": 7.3}, "hole_mass_within_layers_mₑ": 1.5, "hole_density_of_states_mass_mₑ": 3.4, "effective_density_of_valence_states_at_300_K_per_cm3": 1.6e+20, "valence_top_at": "near k = (0.21, 0, −0.03)", "distance_to_the_next_valence_band_eV": 0.0}, "ground_state": {"method": "r²SCAN+rVV10", "program": "dft", "energy_above_hull_meV_per_atom": 17, "magnetic_order": "none"}, "notes_on_the_results": {"notes": ["The gap of these bands, 0.85 eV, is well under HSE06's with spin–orbit coupling, 1.66, so their edges may be other states than the real ones, or have other shapes.", "The remaining notes are on the crystal's structure and ground state.", "At its size, the gap in r²SCAN+rVV10 is typically 20 to 40% too narrow, by our tests, and can be under half the real one."]}, "run_times": {"this_property": ["r²SCAN+rVV10 single point with band energies, 6 runs (12 atoms, 120 k-points): from 5 s (bands at 69 k-points) to 20 s (bands at 320 k-points) on 16 vCPUs, summing to 74 s.", "BoltzTraP2, band interpolation and Boltzmann transport (12 atoms, 8 bands, 587 irreducible k-points): 7 s on 4 vCPUs (Intel Xeon).", "Together these used 20 vCPU-minutes."]}}